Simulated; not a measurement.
{"formula": "SrIn6Sn2", "space_group": "P4/mmm", "property": "Bader charges", "method": {"name": "r²SCAN, with Bader's analysis of the density", "program": "our DFT code", "known_error": "In our tests on over 100 crystals, our DFT code's and VASP's mean charges of an element differed by 0.01 e in the median, and by about 0.3 e at most, in perchlorates, where our DFT code's match a calculation with all the electrons."}, "notes": ["Sites are numbered by element in the order of the structure's list, and are given only where an element's atoms differ by 0.05 e or more.", "A Bader charge is not an oxidation state: in a salt it's usually smaller, and in an alloy it also counts how the atoms share the space.", "Our own script averages the atoms' charges, and gives any maximum of the density on a bond between two like atoms of a non-metal or metalloid to those atoms.", "Electrons between the atoms, as in an electride, count as an atom's unless the density has a maximum there.", "The values leave out spin–orbit coupling.", "The remaining notes are on the crystal's structure and ground state.", "r²SCAN puts grey tin, the reference for Sn, about 0.1 eV per atom too far below white tin, the metal (against the real difference in Mehl et al., arXiv:2010.07168). So a metal's formation energy can be about 0.1 eV too high for each Sn atom, as our fit to measured intermetallics also finds, with a wide scatter. That changes its energy above the hull only where elemental Sn is a competing phase."], "caution": "The crystal's structure or ground state is in some doubt; see the notes after the results.", "values": {"mean_charges_e": {"Sr": 1.39, "In": 0.03, "Sn": -0.78}, "charges_of_unlike_sites_e": {"In1": 0.08, "In2": 0.09, "In3": 0.0}, "mean_basin_volumes_Å3": {"Sr": 22.2, "In": 27.3, "Sn": 36.5}}, "structure": {"cell": {"a": 4.6, "c": 12.237}, "sites": [["Sr", "1a", 0, 0, 0], ["In", "1b", 0, 0, 0.5], ["In", "1d", 0.5, 0.5, 0.5], ["In", "4i", 0, 0.5, 0.2892], ["Sn", "2h", 0.5, 0.5, 0.1205]], "relaxed_in": "r²SCAN", "starting_structure": "a calculated one from the Alexandria database"}, "ground_state": {"method": "r²SCAN", "program": "our DFT code", "energy_above_hull_meV_per_atom": 76, "magnetic_order": "none"}, "notes_on_the_results": {"notes": ["The remaining notes are on the crystal's structure and ground state.", "Another structure of this formula, one from Alexandria in space group P-3m1, lies 17 meV per atom below the crystal."]}, "run_times": {"this_property": ["Our DFT code, r²SCAN single point with Bader charges (9 atoms, 384 k-points): 33 s on 4 vCPUs (Intel Xeon)."]}}